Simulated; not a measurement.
{"fragment": "CH2OH", "formula": "CH3O", "face": "Ni₂Al₃(10-11)", "about": "Part of a network of reactions for the thermal atomic layer deposition of Ni2Al3 on itself. The slab was cut from the crystal at rev-vdW-DF2's lattice (a = 4.023, c = 4.895 Å), and is 8.5 Å thick, with its lowest 56% of atoms held and Al outermost. In rev-vdW-DF2 it had the lowest surface energy of 27 endings of 9 low-index faces that aren't polar, each in its smallest cell, at chemical potentials midway between those of the film's equilibria with its two neighbouring solids. In rev-vdW-DF2's tests of this slab with Cl, CO and an adatom, a finer k-mesh than the energies' moved an energy of adsorption by up to 0.01 eV (0.9%), a wider cell (where the site was the same) by 0.01 eV (0.9%), and more held layers by 0.04 eV (2.9%), where the percentages are of those energies' mean size.", "method": "Plane-wave PAW DFT. rev-vdW-DF2 made the structures and vibrations, from starts that learned potentials proposed, and r²SCAN+rVV10, optB88-vdW and RPBE are single points on those structures. optB88-vdW is close kin to rev-vdW-DF2, so their agreement shows little, and RPBE has no dispersion, so it binds large fragments too weakly. A star marks what is adsorbed. Each fragment is alone in its cell on a clean face, where a film that grows is crowded and rough. Energies are electronic, with no zero-point energy unless they say so. The slab is Al60Ni30, with its lowest 50 atoms held, in a cell of 1.21 nm² by 25 Å, with a dipole correction. Its k-mesh is 2×2 shifted for structures and 3×3 for energies, which are extrapolated from a Gaussian smearing of 0.2 eV. Each energy had a search for lower electronic states. rev-vdW-DF2's also tested for a magnet, and the other methods have spin only where it found one. Free molecules and solids were relaxed in rev-vdW-DF2 too, in cells and meshes of their own, and each method has one cutoff for them and the slab. Atoms count as bonded within 1.22 times the sum of their covalent radii plus 0.1 Å, and hollows of different stacking aren't told apart. Wavenumbers are with the slab held still, so by the reduced mass the stretch of a bond to one of its atoms is too low, by up to about half where that atom is much the lighter.", "search": "The learned potential PET-MAD relaxed 40 starts, which were made by docking it at random sites. It then tried 16 changes to the lowest. Another learned potential relaxed 96 more starts. DFT relaxed 2 of the proposed structures.", "known_errors": ["Against 9 binding energies of H, O and small molecules on Ru, Rh and Ir, derived from measurements, the mean absolute error was 0.33 eV (29% of the mean size) in rev-vdW-DF2, 0.49 (43%) in r²SCAN+rVV10, 0.33 (29%) in optB88-vdW and 0.29 (25%) in RPBE. In rev-vdW-DF2, all of them were too strong. RPBE's error is mostly that of NH₃ and two alkanes, which it binds too weakly or not at all. In rev-vdW-DF2, 7 differences between them of over 0.2 eV (0.61 on average) were 25% off, and 100% had the right sign. So rev-vdW-DF2 missed our pass mark (0.2 eV and 25%, with differences under 50% off and 85% right in sign). Trends between faces are barely tested. No measured case had a halogen, a precursor or a large ligand, or was on Mo or a compound.", "A random 75 early fragments were searched again, about three times as hard and from another seed. In rev-vdW-DF2 that found a state over 0.1 eV lower (3% of a mean formation energy) in 6 of them, by at most 0.8 eV. The larger ones among them had had about 50 to 65 starts on PET-MAD, where later ones have 112."], "formation_energy_eV": {"reaction": "CH4(g) + H2O(g) → CH2OH* + 1.5 H2(g)", "rev-vdW-DF2": 0.17, "r²SCAN+rVV10": 0.15, "optB88-vdW": 0.08, "RPBE": 0.8, "range": "0.72 eV, 240% of their mean size (0.09 eV without RPBE)", "signs": "agree"}, "in_rev-vdW-DF2": {"bonded": "C to 1 Al; O to 1 Al", "bonds_to_the_slab_Å": {"C1–Al(s)": [2.06], "O4–Al(s)": [1.96]}, "own_bonds_Å": {"C1–H2": 1.1, "C1–H3": 1.1, "C1–O4": 1.51, "O4–H5": 0.98}, "bader_charge_e": -0.87, "bader_charges_e": {"C1": -0.23, "H2": 0.01, "H3": -0.01, "O4": -1.22, "H5": 0.57}, "work_function_eV": {"clean": 3.87, "with_it": 3.43}, "largest_move_of_a_slab_atom_Å": 0.25, "poses_and_their_eV_above_it_on_the_structures_mesh": [["C to 1 Al; O to 1 Al", 0.0], ["C to 1 Al; O to 1 Al", 0.35]], "structure_Å": "C1 0.00 0.00 2.09; H2 0.67 0.51 2.80; H3 -1.00 -0.11 2.55; O4 0.56 -1.39 1.93; H5 0.31 -1.97 2.67; Al(s) -0.07 0.80 0.20; Al(s) 0.53 -2.09 0.10"}, "run_times": ["a search for a fragment's poses with the learned potential PET-MAD (95 atoms): 250 s on 16 vCPUs (AMD EPYC).", "relaxations with a learned potential, and not DFT (95 atoms): 10 s on one shared H100.", "rev-vdW-DF2 relaxation of a slab, 3 runs (90 to 95 atoms): 31 to 111 s each on 16 vCPUs (AMD EPYC, Intel Xeon).", "rev-vdW-DF2 single point on a slab, with a search for lower electronic states, 3 runs (90 to 95 atoms): 43 to 650 s each on 16 vCPUs (Intel Xeon).", "r²SCAN+rVV10 single point on a slab, with a search for lower electronic states, 2 runs (90 to 95 atoms): 135 to 295 s each on 16 vCPUs (AMD EPYC, Intel Xeon).", "optB88-vdW single point on a slab, with a search for lower electronic states, 2 runs (90 to 95 atoms): 32 to 101 s each on 16 vCPUs (AMD EPYC, Intel Xeon).", "RPBE single point on a slab, with a search for lower electronic states, 2 runs (90 to 95 atoms): 36 to 42 s each on 16 vCPUs (AMD EPYC).", "rev-vdW-DF2 force constants of an adsorbate by finite differences in the DFT code (95 atoms): 499 s on 16 vCPUs (Intel Xeon)."]}